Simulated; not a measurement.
{"formula": "Sc3Fe2Ge3", "space_group": "Cmcm", "property": "orbital make-up of the electronic states", "method": {"name": "r²SCAN, with Löwdin's projections of the states", "program": "our DFT code", "known_error": "In our tests on 61 crystals, our DFT code and VASP agreed within 0.05 eV on a centre and 1 point on a share nine times in ten, but another choice of orbitals often changes a share by 10 to 60% of itself, and typically moves a centre by 0.1 eV, or by 0.3 for an early metal's d and 0.7 for a metal's p."}, "notes": ["Our DFT code projects the states on free atoms' orbitals, made orthogonal by Löwdin's method, and our own script averages over energy, so counts and shares are approximate.", "A shell's centre is the mean energy of the middle 80% of its filled states, over all its element's atoms, and its marks are the means around their 10% and 90% points. Its count includes its share of the bonds, so a formally empty shell has one too.", "Energies are from the Fermi level, and states are counted down to −12 eV, or −17 for Sc 3d, Ge 4s and Ge 4p. A shell may have gaps between its marks, so its centre is a mean and needn't be a level. Weight in a distant band can pull a mark far out, and the centre too.", "Densities of states are of both spins, and are converged to about 5%, except beside narrow peaks and in dips. Those at the Fermi level are averaged over about 0.1 eV, so beside a steep edge they take in its tail.", "The rest of the states lies in shells that aren't named, such as most elements' outer s, or in no orbital, as between the atoms. Most metals' empty p shells aren't projected on, so their neighbours' counts and shares take in part of that weight.", "The d shell of Sc is wide enough to take in part of the neighbours' states, so its weight in the filled states and at the Fermi level can be too high.", "The remaining notes are on the crystal's structure and ground state.", "r²SCAN puts the magnetic metals Cr, Fe and Co too low in energy beside many of their compounds, so one that has been made can seem unstable, most of all where that element is among its competing phases.", "r²SCAN can give a metal moments that are too large, or that the real one lacks, and can choose the wrong order."], "values": {"filled_shells": {"Sc 3d": {"electrons_per_atom": 1.9, "centre_eV": -1.87, "lower_mark_eV": -6.1, "upper_mark_eV": -0.3}, "Fe 3d": {"electrons_per_atom": 6.8, "centre_eV": -2.43, "lower_mark_eV": -4.1, "upper_mark_eV": -0.5}, "Ge 4s": {"electrons_per_atom": 1.4, "centre_eV": -9.16, "lower_mark_eV": -10.9, "upper_mark_eV": -5.6}, "Ge 4p": {"electrons_per_atom": 3.3, "centre_eV": -3.12, "lower_mark_eV": -5.6, "upper_mark_eV": -1.2}}, "states_at_the_fermi_level_per_eV_per_atom": 0.42, "mean_states_per_eV_per_atom_in_ranges_from_the_fermi_level": {"−1.5 to 0 eV": 0.72, "−0.3 to 0 eV": 0.6, "0 to 0.3 eV": 0.42, "0 to 1.5 eV": 0.7}, "shares_at_the_fermi_level_percent": {"Fe 3d": 45, "Sc 3d": 39, "Ge 4p": 8, "Ge 4s": 1, "the rest": 7}, "states_at_the_fermi_level_per_eV_per_atom_of_its_element": {"Sc 3d": 0.44, "Fe 3d": 0.77, "Ge 4s": 0.01, "Ge 4p": 0.086}}, "structure": {"cell": {"a": 4.01, "b": 10.223, "c": 13.331}, "sites": [["Sc", "4c", 0, 0.1424, 0.25], ["Sc", "8f", 0, 0.4195, 0.1136], ["Fe", "8f", 0, 0.2797, 0.5856], ["Ge", "4c", 0, 0.8408, 0.25], ["Ge", "8f", 0, 0.112, 0.0432]], "relaxed_in": "r²SCAN", "starting_structure": "a calculated one from the Open Quantum Materials Database"}, "ground_state": {"method": "r²SCAN", "program": "our DFT code", "energy_above_hull_meV_per_atom": 53, "magnetic_order": "antiferromagnetic"}, "notes_on_the_results": {"notes": ["Within 1.5 eV of the Fermi level the density of states, per eV and atom and averaged over about 0.1 eV, is highest (0.93) at −0.40 eV. Within 1.5 eV of the Fermi level it is lowest (0.39) at +0.15 eV."]}, "run_times": {"this_property": ["Our DFT code, r²SCAN single point with density of states (16 atoms, 300 k-points, 1,620-point k-mesh for the density of states, spin-polarised): 4.6 min on 16 vCPUs (AMD EPYC)."]}}